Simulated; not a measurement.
{"formula": "CeCrS3", "space_group": "Pnma", "property": "electric field gradients and quadrupole couplings", "method": {"name": "r²SCAN", "program": "dft", "known_error": "In our tests on 74 crystals, none a known magnet or with a U, 83 quadrupole couplings lay typically 10% from the measured ones, but small ones can be far off, and in four salts with nearly degenerate d orbitals Fe's Mössbauer splittings were mostly 1.6 to 3 times too large."}, "notes": ["The gradients are for atoms at rest. Vzz is the tensor's principal value of largest size. A coupling is the size of eQVzz/h, for the isotope's tabulated quadrupole moment Q (Stone, IAEA, INDC(NDS)-0833, 2021). A site's number counts its element's sites in the structure's order.", "Spin–orbit coupling is left out, which can move the gradients at and beside Ce. In our tests it moved some heavy elements' by next to nothing, and Bi's in Bi₂Se₃ by over half.", "The remaining notes are on the crystal's structure and ground state.", "The measured crystal that matches it was made under high pressure, and may be only metastable at normal pressure.", "r²SCAN leaves the 4f electron of trivalent Ce at the Fermi level, which can make an insulator a metal. A partly filled 4f shell has several states in r²SCAN, and a calculation can end in one that is up to 0.1 eV per atom above the lowest.", "Beside the open 4f shell of trivalent Ce, Eu or Yb, the gap in r²SCAN usually opens at the 4f levels, and was 4 to 8 times too narrow in our tests on five oxides.", "r²SCAN can choose the wrong magnetic order, or give one to a crystal that really has none."], "caution": "The crystal's structure or ground state is in some doubt; see the notes after the results.", "values": {"sites": {"Ce": {"Vzz_1e21_V_per_m2": null}, "Cr": {"Vzz_1e21_V_per_m2": -2.48, "asymmetry": 0.54, "isotope": "53Cr", "quadrupole_coupling_size_MHz": 8.99, "highest_NQR_line_MHz": 4.71}, "S1": {"Vzz_1e21_V_per_m2": -2.58, "asymmetry": 0.25, "Vzz_axis": "along b", "isotope": "33S", "quadrupole_coupling_size_MHz": 4.33, "highest_NQR_line_MHz": 2.19}, "S2": {"Vzz_1e21_V_per_m2": -5.25, "asymmetry": 0.49, "isotope": "33S", "quadrupole_coupling_size_MHz": 8.81, "highest_NQR_line_MHz": 4.58}, "S3": {"Vzz_1e21_V_per_m2": -1.56, "asymmetry": 0.79, "isotope": "33S", "quadrupole_coupling_size_MHz": 2.61, "highest_NQR_line_MHz": 1.43}}}, "structure": {"cell": {"a": 7.835, "b": 3.785, "c": 13.116}, "sites": [["Ce", "4c", 0.0868, 0.25, 0.1716], ["Cr", "4c", 0.3417, 0.25, 0.9475], ["S", "4c", 0.1963, 0.25, 0.7881], ["S", "4c", 0.3367, 0.25, 0.506], ["S", "4c", 0.4852, 0.25, 0.1073]], "relaxed_in": "r²SCAN", "starting_structure": "a measured one from the Crystallography Open Database"}, "ground_state": {"method": "r²SCAN", "program": "dft", "energy_above_hull_meV_per_atom": 0, "magnetic_order": "ferrimagnetic", "kind_of_order_is_decided_in_this_method": false}, "notes_on_the_results": {"notes": ["In 10²¹ V/m², Vzz comes out as +2.39 (asymmetry 0.54) at Ce. That isn't given as a value, since the f shell may be partly filled, and this calculation can't be relied on for which of its orbitals are filled.", "By Löwdin's projections, S1's p orbital along the axis of Vzz holds 1.60 electrons, and the two across it 1.55 each on average; S2's p orbital along the axis of Vzz holds 1.63 electrons, and the two across it 1.53 each on average; S3's p orbital along the axis of Vzz holds 1.58 electrons, and the two across it 1.56 each on average. These counts move charge from anions to cations, so they compare only between sites with like neighbours, and to about 0.03 electron. In our tests an imbalance of under 0.2 electron followed the gradient poorly.", "The gradients are those of the magnetic state, whose order, uneven filling of the orbitals or slight distortion can give a site a gradient or an asymmetry that the structure's symmetry forbids. Where it makes a site's atoms differ, the largest is given. Vzz runs from +2.07 to +2.39 at Ce. An NQR line leaves out the hyperfine field of that order, which would split it.", "The remaining notes are on the crystal's structure and ground state.", "The magnetic order is undecided, since the lowest states are too close to rank with confidence.", "Relaxing the crystal in its magnetic order failed or led to another order, so its structure is not its own minimum.", "A distortion to a lower symmetry shifts atoms by up to 0.02 Å, which is averaged out in the structure that is given."]}, "run_times": {"this_property": ["r²SCAN single point with electric field gradients, with its SCF unconverged, 2 runs (40 atoms, 60 k-points, spin-polarised): 26 to 43 min each on 16 vCPUs (AMD EPYC).", "r²SCAN single point with electric field gradients (40 atoms, 60 k-points, spin-polarised): 44 min on 32 vCPUs (AMD EPYC).", "r²SCAN single point, with its SCF unconverged (40 atoms, 60 k-points, spin-polarised): 27 min on 16 vCPUs (AMD EPYC).", "r²SCAN single point (40 atoms, 60 k-points, spin-polarised): 56 min on 32 vCPUs (AMD EPYC).", "Together these used 79 vCPU-hours."]}}